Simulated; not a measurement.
{"formula": "BaMg2AgAu", "space_group": "I4mm", "property": "orbital make-up of the electronic states", "method": {"name": "r²SCAN, with Löwdin's projections of the states", "program": "our DFT code", "known_error": "In our tests on 61 crystals, our DFT code and VASP agreed within 0.05 eV on a centre and 1 point on a share nine times in ten, but another choice of orbitals often changes a share by 10 to 60% of itself, and typically moves a centre by 0.1 eV, or by 0.3 for an early metal's d and 0.7 for a metal's p."}, "notes": ["Our DFT code projects the states on free atoms' orbitals, made orthogonal by Löwdin's method, and our own script averages over energy, so counts and shares are approximate.", "A shell's centre is the mean energy of the middle 80% of its filled states, over all its element's atoms, and its marks are the means around their 10% and 90% points. Its count includes its share of the bonds, so a formally empty shell has one too.", "Energies are from the Fermi level, and states are counted down to −12 eV, or −17 for Ba 5p. A shell may have gaps between its marks, so its centre is a mean and needn't be a level. Weight in a distant band can pull a mark far out, and the centre too.", "Densities of states are of both spins, and are converged to about 5%, except beside narrow peaks and in dips. Those at the Fermi level are averaged over about 0.1 eV, so beside a steep edge they take in its tail.", "The empty d shell of Ba is projected on for the shares, and not for the counts.", "The d shell of Ba is wide enough to take in part of the neighbours' states, so its weight at the Fermi level can be too high.", "These states are calculated without spin–orbit coupling, which would split Au 5d and Ba 5p."], "caution": "Some of these results are doubtful; see the notes after them.", "values": {"filled_shells": {"Ba 5p": {"electrons_per_atom": 6.0, "centre_eV": -13.93, "lower_mark_eV": -14.0, "upper_mark_eV": -13.8}, "Ag 4d": {"electrons_per_atom": 9.9, "centre_eV": -5.17, "lower_mark_eV": -5.5, "upper_mark_eV": -4.6}, "Au 5d": {"electrons_per_atom": 9.8, "centre_eV": -4.83, "lower_mark_eV": -5.4, "upper_mark_eV": -4.4}}, "states_at_the_fermi_level_per_eV_per_atom": 0.45, "mean_states_per_eV_per_atom_in_ranges_from_the_fermi_level": {"−1.5 to 0 eV": 0.39, "−0.3 to 0 eV": 0.46, "0 to 0.3 eV": 0.52, "0 to 1.5 eV": 0.6}, "shares_at_the_fermi_level_percent": {"Ba 5d": 35, "Au 5d": 2, "Ag 4d": 1, "the rest": 62}, "states_at_the_fermi_level_per_eV_per_atom_of_its_element": {"Ba 5d": 0.79, "Ag 4d": 0.031, "Au 5d": 0.046}}, "structure": {"cell": {"a": 4.506, "c": 12.744}, "sites": [["Ba", "2a", 0, 0, 0], ["Mg", "4b", 0, 0.5, 0.2445], ["Ag", "2a", 0, 0, 0.3829], ["Au", "2a", 0, 0, 0.6168]], "relaxed_in": "r²SCAN", "starting_structure": "a calculated one from the Open Quantum Materials Database"}, "ground_state": {"method": "r²SCAN", "program": "our DFT code", "energy_above_hull_meV_per_atom": 20, "magnetic_order": "none"}, "notes_on_the_results": {"notes": ["Within 1.5 eV of the Fermi level the density of states, per eV and atom and averaged over about 0.1 eV, is highest (0.69) at +0.90 eV. Within 1.5 eV of the Fermi level it is lowest (0.31) at −1.10 eV.", "The rest of the states lies in shells that aren't named, such as most elements' outer s, or in no orbital, as between the atoms. At the Fermi level it is so large that the named shells are a poor description. Most metals' empty p shells aren't projected on, so their neighbours' counts and shares take in part of that weight."]}, "run_times": {"this_property": ["Our DFT code, r²SCAN single point with density of states, 2 runs (5 atoms, 9×9×9 k-mesh, 16×16×16 k-mesh for the density of states): 19 to 20 s each on 16 vCPUs (AMD EPYC).", "Of these, the runs added for the analysis of the shells (methods run: r²SCAN) used 5.3 vCPU-minutes.", "Of these, the runs added for the analysis of the Fermi level (methods run: r²SCAN) used 5.1 vCPU-minutes.", "A calculation may also rest on runs that weren't added for it."]}}